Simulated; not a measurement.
{"formula": "Ca2Rh3PdAs4", "space_group": "P-4m2", "property": "Bader charges", "method": {"name": "r²SCAN, with Bader's analysis of the density", "program": "our DFT code", "known_error": "In our tests on over 100 crystals, our DFT code's and VASP's mean charges of an element differed by 0.01 e in the median, and by about 0.3 e at most, in perchlorates, where our DFT code's match a calculation with all the electrons."}, "notes": ["Sites are numbered by element in the order of the structure's list, and are given only where an element's atoms differ by 0.05 e or more.", "A Bader charge is not an oxidation state: in a salt it's usually smaller, and in an alloy it also counts how the atoms share the space.", "Our own script averages the atoms' charges, and gives any maximum of the density on a bond between two like atoms of a non-metal or metalloid to those atoms.", "Electrons between the atoms, as in an electride, count as an atom's unless the density has a maximum there."], "values": {"mean_charges_e": {"Ca": 1.44, "Rh": -0.49, "Pd": -0.33, "As": -0.27}, "charges_of_unlike_sites_e": {"Rh1": -0.37, "Rh2": -0.54, "As1": -0.21, "As2": -0.21, "As3": -0.34}, "mean_basin_volumes_Å3": {"Ca": 13.6, "Rh": 19.6, "Pd": 19.3, "As": 19.3}}, "structure": {"cell": {"a": 4.331, "c": 9.736}, "sites": [["Ca", "2g", 0, 0.5, 0.2571], ["Rh", "1a", 0, 0, 0], ["Rh", "2g", 0, 0.5, 0.6165], ["Pd", "1b", 0.5, 0.5, 0], ["As", "1c", 0.5, 0.5, 0.5], ["As", "1d", 0, 0, 0.5], ["As", "2g", 0, 0.5, 0.8653]], "relaxed_in": "r²SCAN", "starting_structure": "a calculated one from the Alexandria database"}, "ground_state": {"method": "r²SCAN", "program": "our DFT code", "energy_above_hull_meV_per_atom": 63, "magnetic_order": "none"}, "run_times": {"this_property": ["Our DFT code, r²SCAN single point with Bader charges (10 atoms, 486 k-points): 32 s on 4 vCPUs (AMD EPYC)."]}}